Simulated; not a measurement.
{"formula": "CaAu4In", "space_group": "Cmmm", "property": "relaxed structure and formation energy", "method": {"name": "r²SCAN", "program": "our DFT code", "known_error": "On alloys and other crystals with few anions or none in our tests, it missed measured formation enthalpies by 0.05 eV per atom and volumes by 1.5% on average. Its competing phases and elements may have used any of our builds. Put on one zero, their energies agreed within 0.13 meV per atom in nine of ten, but about one magnetic run in fifty ended in another state."}, "notes": ["A learned potential took the relaxation's first steps, and DFT finished it. No distortion of lower symmetry was looked for, except any that an order of spins or orbitals brings, so the crystal may be unstable against one.", "The values with spin–orbit coupling rest on a further run, with no atom moved. All the others leave it out. In our tests on six compounds, our DFT code and VASP differed by 0.01 eV per atom on average in the coupling's effect on the formation energy.", "The hull is built from a list of measured and predicted phases of these elements, in the same method. Most of those were relaxed by a learned potential and then loosely by DFT, which in a few left the potential's cell as it was.", "In our tests the cohesive energies of 22 transition metals missed by 0.4 eV per atom on average, and a compound carries its elements' errors in proportion.", "The states at the Fermi level are averaged over about 0.1 eV.", "A label such as Au1 counts that element's sites, in the structure's order.", "The formation energy is relative to fcc Ca, fcc Au and tetragonal In."], "values": {"formation_energy_eV_per_atom": -0.454, "energy_above_hull_meV_per_atom": 68, "cohesive_energy_eV_per_atom": 3.48, "band_gap_eV": 0.0, "states_at_fermi_level_per_eV_per_atom": 0.31, "unenhanced_sommerfeld_coefficient_mJ_per_K2_per_mol_of_atoms": 0.74, "density_g_per_cm3": 13.12, "volume_Å3_per_atom": 19.89, "magnetic_order": "none", "formation_energy_with_spin_orbit_eV_per_atom": -0.444, "band_gap_with_spin_orbit_eV": 0.0, "states_at_fermi_level_with_spin_orbit_per_eV_per_atom": 0.33, "dimensions_of_bonding": 3, "is_polar": false, "nearest_neighbours_Å": {"Au–Au": 2.93, "Au–In": 2.93, "Ca–Au": 2.98}, "neighbours": {"Ca": "10 Au (4 at 2.98 and 6 at 3.00 Å)", "Au1": "5 Au (1 at 2.93, 2 at 2.97 and 2 at 3.01 Å), 2 In at 2.97 Å and 3 Ca (2 at 2.98 and 1 at 3.00 Å)", "Au2": "3 In (1 at 2.93 and 2 at 3.01 Å), 5 Au (2 at 2.95, 2 at 2.97 and 1 at 3.06 Å) and 2 Ca at 3.00 Å", "In": "10 Au (2 at 2.93, 4 at 2.97 and 4 at 3.01 Å)"}, "shortest_distances_of_other_pairs_Å": {"Ca–In": 3.66}, "lowest_mixture_of_other_formulas": [{"formula": "CaAu5In", "space_group": "I-4m2", "share_of_atoms": 0.648, "formation_energy_eV_per_atom": -0.465, "structure_is_by_analogy": true}, {"formula": "Ca4Au10In3", "space_group": "Cmce", "share_of_atoms": 0.315, "formation_energy_eV_per_atom": -0.668, "structure_is_from": "the Materials Project"}, {"formula": "AuIn", "space_group": "Cmcm", "share_of_atoms": 0.037, "formation_energy_eV_per_atom": -0.28, "structure_is_from": "our own calculations"}], "energy_above_that_mixture_meV_per_atom": 68}, "structure": {"cell": {"a": 5.182, "b": 8.927, "c": 5.159}, "sites": [["Ca", "2a", 0, 0, 0], ["Au", "4i", 0, 0.3358, 0], ["Au", "4j", 0, 0.1715, 0.5], ["In", "2c", 0.5, 0, 0.5]], "relaxed_in": "r²SCAN", "before_relaxation": {"source": "a calculated one from the Alexandria database", "space_group": "Cmmm", "cell": {"a": 5.187, "b": 9.177, "c": 5.14}, "sites": [["Ca", "2a", 0, 0, 0], ["Au", "4i", 0, 0.3354, 0], ["Au", "4j", 0, 0.1724, 0.5], ["In", "2c", 0.5, 0, 0.5]]}}, "notes_on_the_results": {"notes": ["Another structure of this formula, one built by analogy in space group F-43m, lies 10 meV per atom above the crystal.", "No lower state came from starting with parallel spins."]}, "run_times": {"relaxation_and_ground_state": ["The learned potential PET-MAD, first guess at the structure, which DFT may not use (6 atoms): 12 s on 4 vCPUs (AMD EPYC).", "Our DFT code, r²SCAN single point, 5 runs (6 atoms): from 12 s (256 k-points, light settings) to 27 s (720 k-points) on 4 vCPUs (Intel Xeon), summing to 92 s.", "Our DFT code, r²SCAN relaxation (6 atoms, 300 k-points, 4 steps): 17 s on 4 vCPUs (Intel Xeon).", "Our DFT code, r²SCAN single point with band energies (6 atoms, 384 k-points, bands at 312 k-points): 11 s on 16 vCPUs (Intel Xeon).", "Our DFT code, r²SCAN single point with density of states (6 atoms, 180 k-points, 1,440-point k-mesh for the density of states): 29 s on 4 vCPUs (Intel Xeon).", "Our DFT code, r²SCAN+SOC single point with density of states (6 atoms, 180 k-points, 1,440-point k-mesh for the density of states): 25 s on 16 vCPUs (Intel Xeon).", "Together these used 20 vCPU-minutes."]}}